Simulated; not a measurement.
{"formula": "Ag2In2SeS3", "space_group": "C2", "property": "surface energy and band edges", "of": {"face": "(1 1 0)", "terminations": ["Ag, with S at 0.63 Å and Ag at 1.41 Å beneath it as cut", "Se, with In at 0.70 Å beneath it as cut"]}, "method": {"name": "r²SCAN+rVV10 on a slab, with HSE06 for the band edges that are marked so", "program": "dft", "known_error": "In our tests on ten faces, ionisation energies were on average 0.4 eV off in HSE06 and 0.8 in r²SCAN, and up to 1.1 and 1.7 too low (MgO), and seven faces' affinities 0.3 and 0.4 eV off on average, and up to 0.9 and 1.2; the surface energy is untested."}, "notes": ["The cut breaks 5.2 Ag–Se (2.67 Å), 2.6 Ag–S (2.52 Å) and 2.6 In–S (2.48 Å) bonds per nm², for the two new faces together.", "The slab's two sides differ, so its energy and stress are their means, and any pair of numbers is in the order of the terminations.", "The slab is bare and stoichiometric. A learned potential (PET-OMat) chose its cut and starting positions, from which r²SCAN+rVV10 relaxed it, with its middle held. A reconstruction may have been missed.", "The remaining notes are on the crystal's structure and ground state.", "r²SCAN+rVV10 puts Cu's and Ag's filled d levels too high, so such a compound's gap is typically 0.6 to 1.1 eV too narrow, and can close."], "caution": "Some of these results are doubtful; see the notes after them.", "values": {"mean_surface_energy_J_per_m2": 0.52, "ionisation_energy_eV": [5.87, 5.72], "electron_affinity_eV": [5.18, 5.02], "ionisation_energy_hse06_eV": [6.28, 6.12], "electron_affinity_hse06_eV": [4.94, 4.77], "mean_tensile_surface_stress_averaged_over_directions_N_per_m": 0.1, "outer_atoms_move_out_from_slab_middle_A": [{"Ag": -0.97}, {"Se": -0.08}]}, "structure": {"cell": {"a": 12.827, "b": 5.879, "c": 5.974, "beta": 117.4}, "sites": [["Ag", "4c", 0.1346, 0, 0.8647], ["In", "4c", 0.1251, 0.4866, 0.377], ["Se", "2a", 0, 0.7459, 0], ["S", "2b", 0, 0.2502, 0.5], ["S", "4c", 0.2479, 0.2338, 0.2631]], "relaxed_in": "r²SCAN+rVV10", "starting_structure": "a calculated one from the Open Quantum Materials Database", "slab": {"atoms": 32, "thickness_A": 20.9, "surface_cell": {"a": 5.97, "b": 7.05, "gamma": 114.7}}}, "ground_state": {"method": "r²SCAN+rVV10", "program": "dft", "energy_above_hull_meV_per_atom": 7, "magnetic_order": "none"}, "notes_on_the_results": {"notes": ["Relaxing moves Ag atoms by up to 1.1 Å, so the values are of a face that has rearranged, and may no longer end as it was cut.", "Another cut of this face gives 0.54 J/m², as the mean of its two sides."]}, "run_times": {"this_property": ["The learned potential PET-OMat, first guess at the structure, which DFT may not use (8 atoms): 12 s on 4 vCPUs (AMD EPYC).", "The learned potential PET-OMat, screening and relaxations of candidate slabs, 3 runs (at most 128 atoms): from 39 s (1 face) to 5.3 min (15 faces) on 16 vCPUs (AMD EPYC), summing to 6.9 min.", "r²SCAN+rVV10 single point, 16 runs (cell with vacuum): from 11 s (24 atoms, 9 k-points) to 40 s (32 atoms, 20 k-points) on 16 vCPUs, summing to 7.1 min.", "r²SCAN+rVV10 single point, 3 runs (8 atoms, 140 k-points): 16 to 18 s each on 4 vCPUs (AMD EPYC), summing to 52 s.", "r²SCAN+rVV10 relaxation in a fixed cell, 8 runs (16 k-points, cell with vacuum): from 26 s (24 atoms, 5 steps) to 63 s (32 atoms, 5 steps) on 16 vCPUs (AMD EPYC), summing to 5.7 min.", "r²SCAN+rVV10 single point with band energies, 4 runs (32 atoms, 20 k-points, bands at 29 k-points, cell with vacuum): 82 to 94 s each on 16 vCPUs, summing to 5.8 min.", "r²SCAN+rVV10 single point with band energies, 2 runs (8 atoms, bands at 1 k-point): 17 s (75 k-points) and 23 s (5×5×5 k-mesh) on 4 vCPUs (AMD EPYC).", "HSE06 single point with band energies (8 atoms, 75 k-points, bands at 1 k-point): 23 s on 16 vCPUs (AMD EPYC).", "HSE06 single point, 4 runs (24 atoms, 9 k-points, cell with vacuum): 6.0 to 6.9 min each on 16 vCPUs (AMD EPYC), summing to 26 min.", "Together these used 14 vCPU-hours.", "These runs were for 4 cuts of its faces together."]}}